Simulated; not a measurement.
{"formula": "TlTaSBr4", "space_group": "C2", "property": "relaxed structure and formation energy", "method": {"name": "r²SCAN+rVV10", "program": "our DFT code"}, "notes": ["The values with spin–orbit coupling rest on a further run, with no atom moved. All the others leave it out. In our tests on six compounds, our DFT code and VASP differed by 0.01 eV per atom on average in the coupling's effect on the formation energy.", "The hull is built from a list of measured and predicted phases of these elements, in the same method. Most of those were relaxed by a learned potential and then loosely by DFT, which in a few left the potential's cell as it was.", "In our tests the cohesive energies of 22 transition metals missed by 0.4 eV per atom on average, and a compound carries its elements' errors in proportion.", "Without spin–orbit coupling, which lowers free atoms of Tl, Pb, Bi and Po, the cohesive energy is too high.", "A label such as Br1 counts that element's sites, in the structure's order.", "Our list of phases has no other structure of this formula, so none was compared.", "The gap of a halide in r²SCAN+rVV10 is typically 25 to 35% too narrow, by our tests."], "structure": {"cell": {"a": 12.101, "b": 4.971, "c": 7.24, "beta": 109.22}, "sites": [["Tl", "2a", 0, 0, 0], ["Ta", "2b", 0, 0.5608, 0.5], ["S", "2b", 0, -0.0022, 0.5], ["Br", "4c", 0.1477, 0.4814, 0.3267], ["Br", "4c", 0.1596, 0.4782, 0.8247]], "relaxed_in": "r²SCAN+rVV10", "before_relaxation": {"source": "a calculated one, made by putting other elements into a structure from the Materials Project or the Crystallography Open Database and relaxing it with the learned potential PET-OMat", "space_group": "C2", "cell": {"a": 14.176, "b": 4.979, "c": 7.446, "beta": 106.14}, "sites": [["Tl", "2a", 0, 0, 0], ["Ta", "2b", 0, 0.5684, 0.5], ["S", "2b", 0, 0.0074, 0.5], ["Br", "4c", 0.1261, 0.4913, 0.3168], ["Br", "4c", 0.1355, 0.4874, 0.803]]}}, "values": {"formation_energy_eV_per_atom": -1.019, "energy_above_hull_meV_per_atom": 24, "cohesive_energy_eV_per_atom": 3.83, "band_gap_eV": 2.16, "gap_is_direct": false, "least_direct_gap_eV": 2.26, "density_g_per_cm3": 5.95, "volume_Å3_per_atom": 29.38, "magnetic_order": "none", "formation_energy_with_spin_orbit_eV_per_atom": -0.989, "band_gap_with_spin_orbit_eV": 2.12, "least_direct_gap_with_spin_orbit_eV": 2.2, "dimensions_of_bonding": 3, "is_polar": true, "nearest_neighbours_Å": {"Ta–S": 2.17, "Ta–Br": 2.53, "Tl–Br": 3.43}, "neighbours": {"Tl": "10 Br at 3.43 to 3.89 Å", "Ta": "2 S at 2.17 and 2.80 Å and 4 Br (2 at 2.53 and 2 at 2.54 Å) [TaS₂Br₄ octahedron, uneven bonds, angles 81 to 99°]", "S": "2 Ta at 2.17 and 2.80 Å (180° apart)", "Br1": "1 Ta at 2.53 Å and 2 Tl at 3.43 and 3.56 Å", "Br2": "1 Ta at 2.54 Å and 3 Tl (1 at 3.55, 1 at 3.70 and 1 at 3.89 Å)"}, "shortest_distances_of_other_pairs_Å": {"Tl–S": 3.62}, "lowest_mixture_of_other_formulas": [{"formula": "TlTaBr6", "space_group": "C2/c", "share_of_atoms": 0.686, "formation_energy_eV_per_atom": -1.049, "structure_is_from": "Alexandria"}, {"formula": "TlBr", "space_group": "Pm-3m", "share_of_atoms": 0.114, "formation_energy_eV_per_atom": -0.954, "structure_is_from": "the Materials Project"}, {"formula": "TaS3", "space_group": "P2_1/m", "share_of_atoms": 0.114, "formation_energy_eV_per_atom": -0.964, "structure_is_from": "the Materials Project"}, {"formula": "TaS2", "space_group": "P6_3/mmc", "share_of_atoms": 0.086, "formation_energy_eV_per_atom": -1.209, "structure_is_from": "the Materials Project"}], "energy_above_that_mixture_meV_per_atom": 24}, "notes_on_the_results": {"notes": ["DFT reaches this structure both by itself and after a learned potential has taken the relaxation's first steps. No distortion of lower symmetry was looked for, except any that an order of spins or orbitals brings, so the crystal may be unstable against one.", "Through its 10 Br, Tl shares faces with 2 Tl, edges with 4 Tl and 4 Ta, and corners with 2 Ta. Through its 2 S and 4 Br, Ta shares edges with 4 Tl, and corners with 2 Tl and 2 Ta (Ta–S–Ta 180°).", "The crystal's strongest bonds, judged by their lengths, formed layers before its relaxation, and now form a three-dimensional network. A bond that joins them, Tl–Br, has shortened from 4.96 to 3.89 Å.", "The formation energy is relative to hcp Tl, bcc Ta, orthorhombic S₈ and solid Br₂.", "No moments survive from a start with parallel spins.", "The band gap is indirect, from a point near k = (0, 0.51, 0.5) to the zone-boundary point k = (0.5, 0.5, 0). The least direct gap lies at a point near k = (1, 0.4, 0). Here k is in the reciprocal axes of the conventional cell."], "on_the_method": {"known_error": "On compounds with a large volume per atom in our tests, it missed measured formation enthalpies by 0.06 eV per atom and volumes by 1.7% on average. Its competing phases and elements may have used any of our builds. Put on one zero, their energies agreed within 0.13 meV per atom in nine of ten, but about one magnetic run in fifty ended in another state."}}, "run_times": {"relaxation_and_ground_state": ["Our DFT code, r²SCAN+rVV10 single point, 3 runs (7 atoms): from 5 s (36 k-points) to 14 s (45 k-points, spin-polarised) on 4 vCPUs, summing to 30 s.", "Our DFT code, r²SCAN+rVV10 relaxation, 5 runs (7 atoms): from 10 s (36 k-points, 2 steps) to 20 s (50 k-points, 5 steps) on 4 vCPUs, summing to 68 s.", "Our DFT code, r²SCAN+rVV10 relaxation (7 atoms, 200 k-points, 6 steps): 12 s on 16 vCPUs (AMD EPYC).", "Our DFT code, r²SCAN+rVV10 single point with band energies (7 atoms, 50 k-points, bands at 107 k-points): 8 s on 16 vCPUs (Intel Xeon).", "Our DFT code, r²SCAN+rVV10 single point with band energies, 2 runs (7 atoms, 50 k-points): 11 s (bands at 31 k-points) and 11 s (bands at 15 k-points) on 4 vCPUs (Intel Xeon).", "Our DFT code, r²SCAN+rVV10+SOC single point with band energies (7 atoms, 36 k-points, bands at 14 k-points): 7 s on 16 vCPUs (Intel Xeon).", "Together these used 15 vCPU-minutes."]}}